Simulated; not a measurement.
{"formula": "LaAlO3", "space_group": "Cmcm", "property": "point defect", "of": {"defect": "interstitial La"}, "method": {"name": "r²SCAN supercell at one k-point, searched from several starting structures in PBEsol, corrected for its size, and set against HSE06's band edges", "program": "VASP 6.6.1, with our DFT code for the band edges and the permittivity, and pydefect 0.10.1 for the correction"}, "notes": ["Charges from +3 to −3 were calculated, in a supercell of 90 atoms whose images lie 10.2 Å apart. There, at one mean-value k-point, away from Γ, VASP relaxed 25 defect structures with PBEsol, and then, with r²SCAN, the best at each charge that the defect held. A relaxation stops, often at its first step in the second functional, once it is predicted to gain under 4 meV more in the first or 8 meV in the second, and that gain is counted. One that runs out of steps may have up to 50 meV left. The size correction (after Kumagai and Oba) uses a static permittivity of 10.8 to 15.0 by axis.", "The remaining notes are on the crystal's structure and ground state.", "The gap in r²SCAN is typically 20 to 30% too narrow, by our tests."], "caution": "Some of these results are doubtful; see the notes after them.", "structure": {"cell": {"a": 12.304, "b": 7.095, "c": 10.177}, "sites": [["La", "4a", 0, 0, 0], ["La", "8e", 0.3292, 0, 0], ["Al", "4c", 0, 0.406, 0.25], ["Al", "8g", 0.1289, 0.7944, 0.25], ["O", "4c", 0, 0.9042, 0.25], ["O", "8f", 0, 0.3118, 0.0911], ["O", "8g", 0.1191, 0.5458, 0.25], ["O", "16h", 0.1773, 0.1565, 0.5936]], "relaxed_in": "r²SCAN", "starting_structure": "a calculated one from the Alexandria database"}, "values": {"host_band_gap_eV": 6.08, "stable_charges": [3, 1], "further_charges_may_be_stable": true, "transition_levels": [{"charges": "+3/+1", "above_valence_band_eV": null, "below_conduction_band_eV": null}], "formation_energy_with_fermi_level_at_valence_band_top_eV": {"+3": -10.45, "+2": -5.43, "+1": null}, "formation_energy_with_fermi_level_in_mid_gap_eV": -1.33, "growth_for_these_energies": {"favours_the_defect": "most", "chemical_potentials_from_elements_at_0_K_eV": {"La": -1.16}, "in_equilibrium_with": ["solid La₄Al₂O₉ from the Materials Project", "solid LaAl₃ from the Materials Project"]}, "opposite_growth": {"chemical_potentials_from_elements_at_0_K_eV": {"La": -7.91}, "in_equilibrium_with": ["O₂ gas at 1000 K and 1 bar", "solid Al₂O₃ from the Materials Project"], "adds_to_formation_energy_eV": 6.76}}, "ground_state": {"method": "r²SCAN", "program": "our DFT code", "energy_above_hull_meV_per_atom": 50, "magnetic_order": "none"}, "notes_on_the_results": {"notes": ["Aligned by the mean electrostatic potential, HSE06's valence-band top lies 0.75 eV below r²SCAN's, and its conduction-band bottom 0.31 eV above r²SCAN's, whose gap is 5.02 eV with the supercell's settings. Unless it is said below, a deep level stays put while those edges move, so its depth changes by that edge's shift.", "At a charge of +3, it has 9 O at 2.51 to 2.78 Å and 3 Al at 2.83 Å. At a charge of +1, with two unpaired electrons and 51% of the atoms' spin on one La, it has 7 O at 2.54 to 2.84 Å and 3 Al at 2.90 to 2.93 Å. At a charge of 0, with one unpaired electron and 74% of the atoms' spin on two La, it has 3 O at 2.26 to 2.48 Å, and one Al atom has moved 1.5 Å off its site. At a charge of −2, with three unpaired electrons and 38% of the atoms' spin on one La, it has 7 O at 2.59 to 2.87 Å, 3 Al at 2.81 to 2.97 Å and 1 La at 3.16 Å.", "From its element at 0 K, whatever else that would form, it costs 1.16 eV less.", "The following capture's numbers are only for information, and aren't settled, since the energy of one of its two charges isn't. At a charge of +1 the defect can capture a hole from the valence-band top, which frees 4.95 eV. The atoms then move, by 4.4 amu^½ Å in mass-weighted distance, and give 1.01 eV to phonons, so the emission peaks at 3.94 eV. Of that relaxation, 0.42 eV is the correction for the cell's size, mostly for the ions' polarisation beyond it. The motion and its forces are only those within the cell. By the forces that set off that motion, the phonons' mean energy is 49 meV, and so the Huang–Rhys factor is 21. That makes the band 0.52 eV wide at half its height in the cold, and 0.61 eV at 300 K. The two states' parabolas cross 3.8 eV up, which is the classical barrier to capture without light. Any error in HSE06's gap passes into these energies. This capture is at the level (+2/+1), 4.95 eV above the valence-band top and 1.13 eV below the conduction-band bottom. That isn't among the levels above, since the state at a charge of +2 misses being stable by 0.03 eV where it comes nearest. In that state, with one unpaired electron and 83% of the atoms' spin on two La, it has 9 O at 2.52 to 2.93 Å and 3 Al at 2.83 to 2.97 Å.", "Where La has a partly filled d or f shell, its levels are less sure, since r²SCAN misplaces such a shell. The spin isn't settled, since with no unpaired electrons the charge of +1 lies only about 0.02 eV higher than with two; and with three unpaired electrons the charge of 0 lies only about 0.02 eV higher than with one. Much of the conduction-band bottom lies on La, whose 4f levels r²SCAN misplaces, so the defect's levels are less sure than usual.", "At a charge of +1 the electron settles on La, whose empty 4f levels r²SCAN puts too low, so that charge's energy and levels aren't settled. At a charge of −2 the electron settles on La, whose empty 4f levels r²SCAN puts too low, so that charge's energy and levels aren't settled. Whether a charge more negative than +1 is stable isn't known, since that turns on an energy that this method can't give.", "These numbers aren't settled, and are only for information. With the Fermi level at the valence-band top, the formation energy came out at −0.48 eV at a charge of +1, 4.96 eV at 0, 10.95 eV at −1, 16.83 eV at −2 and 23.25 eV at −3. Counted from the valence-band top, the runs put the level (+3/+1) at 4.98 eV, the level (+1/0) at 5.44 eV and the level (0/−2) at 5.94 eV.", "O₂ is taken as no richer than at 1000 K and 1 bar, and all else is at 0 K. With the Fermi level less than 3.48 eV above the valence-band top its energy is below zero, so it would form until it had pushed the Fermi level back.", "The size correction reaches 1.8 eV, so the energy at a charge of +3 is less sure. Each charge's spin was chosen at a k-point that splits degenerate levels, and in PBEsol unless another came close there, so a higher one may be the true one. Only its likeliest places were calculated, so a lower one may have been missed. Only the nearest neighbours are listed, so longer bonds may be left out. HSE06 often makes so wide a gap too narrow, by a few tenths of an eV or, in the widest, by over 2 eV, so levels may lie further from one edge or both than is given, and one just inside the true gap may be missed. The edges' error also passes into the formation energies of charged states, and of those with a shallow or localised carrier.", "The remaining notes are on the crystal's structure and ground state.", "The crystal lies 50 meV per atom above another structure of this formula, a measured one (COD 1521190) in space group R-3c."], "on_the_method": {"known_error": "This sort of defect wasn't checked systematically, but donors' levels deeper than 0.1 eV were 0.4 eV from measured ones on average, and anion vacancies' 0.6 eV; formation energies were 0.5 eV off for Schottky and Frenkel pairs, nearly all in halides, and a like calculation of neutral oxygen vacancies was 0.8 eV off."}}, "run_times": {"this_property": ["Our DFT code, r²SCAN single point (30 atoms, 24 k-points): 14 s on 4 vCPUs (AMD EPYC).", "Our DFT code, HSE06 single point with band energies (30 atoms, 18 k-points, bands at 1 k-point): 3.4 min on 16 vCPUs (AMD EPYC).", "Our DFT code, r²SCAN single point with band energies (30 atoms, 48 k-points, bands at 4 k-points): 19 s on 4 vCPUs (AMD EPYC).", "Our DFT code, r²SCAN DFPT Γ-point phonons, permittivity and Born charges with their ground state (30 atoms, 24 k-points, further k-points of its own for the field's response): 66 s on 16 vCPUs (AMD EPYC).", "pydefect, finite-size charge corrections, 31 runs: 2 to 4 s each on 4 vCPUs (AMD EPYC), summing to 86 s.", "Its runs, timed or not, include those on the perfect crystal, and any on an element, but not those behind its hull of competing phases."]}}